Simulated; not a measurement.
{"formula": "Y2TiMoO8", "space_group": "I-4", "property": "relaxed structure and formation energy", "method": {"name": "r²SCAN", "program": "dft", "known_error": "On oxides and halides in our tests, it missed measured formation enthalpies by 0.07 eV per atom and volumes by 1% on average. Its competing phases and elements may have used any of our builds. Put on one zero, their energies agreed within 0.13 meV per atom in nine of ten, but about one magnetic run in fifty ended in another state."}, "notes": ["A learned potential took the relaxation's first steps, and DFT finished it. No distortion of lower symmetry was looked for, except any that an order of spins or orbitals brings, so the crystal may be unstable against one.", "The hull is built from a list of measured and predicted phases of these elements, in the same method. Most of those were relaxed by a learned potential and then loosely by DFT, which in a few left the potential's cell as it was.", "In our tests the cohesive energies of 22 transition metals missed by 0.4 eV per atom on average, and a compound carries its elements' errors in proportion.", "A label such as Y1 counts that element's sites, in the structure's order.", "The formation energy is relative to hcp Y (ferromagnetic in r²SCAN, unlike the real metal; the moments lower that metal by about 40 meV per Y atom), ω-Ti (lower in r²SCAN than its usual form), bcc Mo and O₂ molecules.", "Our list of phases has no other structure of this formula, so none was compared.", "The gap in r²SCAN is typically 20 to 30% too narrow, by our tests."], "caution": "Some of these results are doubtful; see the notes after them.", "structure": {"cell": {"a": 5.138, "c": 11.02}, "sites": [["Y", "2a", 0, 0, 0], ["Y", "2c", 0, 0.5, 0.25], ["Ti", "2b", 0, 0, 0.5], ["Mo", "2d", 0, 0.5, 0.75], ["O", "8g", 0.1613, 0.2517, 0.834], ["O", "8g", 0.1695, 0.7467, 0.4114]], "relaxed_in": "r²SCAN", "before_relaxation": {"source": "a guess, made by putting other elements into another crystal's structure, and relaxing or resizing it with learned potentials", "space_group": "I-4", "cell": {"a": 5.146, "c": 11.06}, "sites": [["Y", "2a", 0, 0, 0], ["Y", "2c", 0, 0.5, 0.25], ["Ti", "2b", 0, 0, 0.5], ["Mo", "2d", 0, 0.5, 0.75], ["O", "8g", 0.1612, 0.2508, 0.8328], ["O", "8g", 0.1685, 0.7458, 0.4122]]}}, "values": {"formation_energy_eV_per_atom": -3.257, "energy_above_hull_meV_per_atom": 0, "cohesive_energy_eV_per_atom": 6.7, "band_gap_eV": 2.77, "gap_is_direct": false, "least_direct_gap_eV": 2.83, "density_g_per_cm3": 5.13, "volume_Å3_per_atom": 12.12, "magnetic_order": "none", "dimensions_of_bonding": 3, "is_polar": false, "nearest_neighbours_Å": {"Mo–O": 1.78, "Ti–O": 1.85, "Y–O": 2.33}, "neighbours": {"Y1": "8 O (4 at 2.33 and 4 at 2.39 Å) [YO₈ triangular dodecahedron]", "Y2": "8 O (4 at 2.35 and 4 at 2.36 Å) [YO₈ triangular dodecahedron]", "Ti": "4 O at 1.85 Å [TiO₄ tetrahedron, angles 106 to 116°]", "Mo": "4 O at 1.78 Å [MoO₄ tetrahedron, angles 106 to 117°]", "O1": "1 Mo at 1.78 Å and 2 Y at 2.36 and 2.39 Å", "O2": "1 Ti at 1.85 Å and 2 Y at 2.33 and 2.35 Å"}, "shortest_distances_of_other_pairs_Å": {"Y–Ti": 3.63, "Y–Mo": 3.63, "Y–Y": 3.77, "Ti–Mo": 3.77}, "lowest_mixture_of_other_formulas": [{"formula": "Y2Ti2O7", "space_group": "P2_1", "share_of_atoms": 0.458, "formation_energy_eV_per_atom": -3.655, "structure_is_by_analogy": true}, {"formula": "Y2Mo3O12", "space_group": "C2/c", "share_of_atoms": 0.354, "formation_energy_eV_per_atom": -2.729, "structure_is_by_analogy": true}, {"formula": "Y2MoO6", "space_group": "C2/c", "share_of_atoms": 0.188, "formation_energy_eV_per_atom": -3.21, "structure_is_from": "the Materials Project"}], "energy_above_that_mixture_meV_per_atom": -14}, "notes_on_the_results": {"notes": ["In a separate calculation of its elastic constants at 0 K, a strain lowered the structure's energy, so it came out mechanically unstable. These values are for it undistorted.", "Through its 8 O, each Y shares edges with 4 Y, and corners with 4 Ti and 4 Mo. Through its 4 O, Ti shares corners with 8 Y. Through its 4 O, Mo shares corners with 8 Y.", "The Y₂Ti₂O₇ in the mixture lies 9 meV per atom below a measured form, which is in space group Fd-3m (COD 4030878).", "The relaxed crystal is itself among the listed phases, one built by analogy with a form of Gd₂GeMoO₈.", "No moments survive from a start with parallel spins.", "The band gap is indirect, from the zone-boundary point k = (0, 0, 1) to the zone-boundary point k = (0.5, 0.5, 0). The least direct gap lies at the zone-boundary point k = (0, 0, 1). Here k is in the reciprocal axes of the conventional cell."]}, "run_times": {"relaxation_and_ground_state": ["The learned potential PET-MAD, first guess at the structure, which DFT may not use (12 atoms): 10 s on 4 vCPUs (Intel Xeon).", "r²SCAN single point, 2 runs (12 atoms): 11 s (256 k-points) and 14 s (75 k-points, spin-polarised) on 4 vCPUs (AMD EPYC).", "r²SCAN relaxation (12 atoms, 75 k-points, 5 steps): 13 s on 4 vCPUs (AMD EPYC).", "r²SCAN single point with band energies, 2 runs (12 atoms, 75 k-points): 9 s (bands at 8 k-points) and 15 s (bands at 80 k-points) on 4 vCPUs (AMD EPYC).", "Together these used 4.8 vCPU-minutes."]}}